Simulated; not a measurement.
{"formula": "Ag2CdSiTeSe3", "space_group": "Cm", "property": "refractive index and optical absorption", "method": {"name": "r²SCAN+rVV10 by independent particles, moved to HSE06's gap, without excitons, local fields, phonons or spin–orbit coupling", "program": "dft", "known_error": "In our tests on 54 crystals with direct gaps over 1.2 eV, it missed the refractive index measured below the gap by 3% on average, while Abbe numbers were about a quarter too high, and absorption near the edge was often only half the measured."}, "notes": ["If p, d or f levels of Te form a band edge, spin–orbit coupling mixes them, which can shrink the spread between polarisations.", "The onsets share the error of HSE06's gap. In our tests on 80 compounds of Cu or Ag, HSE06 missed the measured gap by 0.35 eV on average, and was usually too narrow.", "The remaining notes are on the crystal's structure and ground state.", "r²SCAN+rVV10 puts Cu's and Ag's filled d levels too high, so such a compound's gap is typically 0.6 to 1.1 eV too narrow, and can close."], "caution": "Some of these results are doubtful; see the notes after them.", "values": {"refractive_index_at_long_wavelengths": 2.71, "electronic_permittivity": 7.34, "refractive_index_at_589_nm": 2.99, "refractive_index_at_589_nm_by_polarisation": {"along b": 2.87, "at 7° from a": 2.99, "nearly perpendicular to the ab plane": 3.11}, "birefringence_at_long_wavelengths": 0.096, "birefringence_at_589_nm": 0.245, "abbe_number": null, "onset_of_direct_absorption_at_1_per_μm_eV": 1.45, "onset_above_band_gap_eV": 0.24, "onset_of_direct_absorption_at_10_per_μm_eV": 2.66, "direct_absorption_at_589_nm_per_μm": 4.9, "efficiency_of_an_ideal_solar_cell_0.5_μm_thick_by_direct_absorption_percent": 26.6}, "structure": {"cell": {"a": 8.453, "b": 8.272, "c": 7.328, "beta": 124.04}, "sites": [["Ag", "4b", 0, 0.2284, 0], ["Cd", "2a", 0.4725, 0, 0.4823], ["Si", "2a", 0.965, 0, 0.4795], ["Te", "2a", 0.3234, 0, 0.7419], ["Se", "2a", 0.8543, 0, 0.7006], ["Se", "4b", 0.3675, 0.2787, 0.2518]], "relaxed_in": "r²SCAN+rVV10", "starting_structure": "a calculated one from the Open Quantum Materials Database"}, "ground_state": {"method": "r²SCAN+rVV10", "program": "dft", "energy_above_hull_meV_per_atom": 62, "magnetic_order": "none"}, "notes_on_the_results": {"notes": ["Every transition is moved up by 0.53 eV, which makes the least direct gap 1.26 eV, as in HSE06. The band gap in HSE06 is 1.21 eV, and without phonons nothing is absorbed between the two.", "The transition across r²SCAN+rVV10's least direct gap, at Γ, is allowed: its Kane energy 2|p|²/m is 1.59 eV, as a mean over polarisations.", "Some polarisation reaches 1 per μm at 1.29 eV, and at 1.77 eV all of them do, a spread of 0.48 eV. The first polarisation lies along b and the last at 16° from c, 90° apart.", "Up to 8 eV, the mean ε₂, smoothed, has peaks of 9.7 at 5.1 eV and 7.8 at 6.4 eV.", "Light of 589 nm lies above the direct gap, so the index there is the real part of a complex one, which we haven't tested and which can change fast with the wavelength. The mean index rises by 0.1176 from 656 to 486 nm, for an Abbe number of 16.9, which doesn't count, since the crystal absorbs at or near those wavelengths.", "Sunlight (AM1.5G) offers 39.4 mA/cm² above the band gap of 1.21 eV, of which a film 500 nm thick on a mirror, with no reflection at its front, absorbs 31.7 by direct transitions. With only the radiative loss of a perfect absorber with that gap, a film's efficiency would be 26.6%.", "Spin–orbit coupling, which is left out, narrows the least direct gap by 0.07 eV, and may move the onsets by as much."]}, "run_times": {"this_property": ["HSE06 single point with band energies (8 atoms, 75 k-points, bands at 3 k-points): 40 s on 16 vCPUs (AMD EPYC).", "r²SCAN+rVV10 single point with independent-particle optics, 2 runs (8 atoms, 147 k-points): 62 s (1 k-point for the optics, 13 empty bands) and 52 min (39 empty bands) on 4 vCPUs (Intel Xeon).", "Together these used 3.7 vCPU-hours."]}}